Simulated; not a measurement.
{"formula": "PrCu2In", "space_group": "Fm-3m", "property": "optical response and colour of a metal", "method": {"name": "r²SCAN", "program": "our DFT code", "known_error": "In our tests on 21 metals, its reflectance near 633 nm missed the measured one by 4 percentage points in the median, but by 19 to 28 in copper, TiN and AuAl₂, and in an earlier test by 38 in VN."}, "notes": ["The spectrum is that of independent particles, without local fields or spin–orbit coupling. The free electrons' damping isn't calculated, but taken as 0.1 eV. The transitions between bands are smeared by 0.1 eV, and their lifetimes, which would smooth peaks and dips, are left out.", "A reflectance is a flat surface's at normal incidence, and the colour is that of its mirror reflection in daylight. They and ε are means over polarisations. The film is free-standing and has that mean ε, and the sunlight is AM1.5G. The sphere is far smaller than the wavelength, and a value for a range is a mean over photon energy. The dip is the lowest clear local minimum from 390 to 750 nm, and its place is only rough.", "r²SCAN puts the filled d bands of Cu too high, so any transitions from them begin too low, in a true metal by some tenths of an eV. The 4f electrons of Pr are held in the core, so every transition from or to them is missing.", "The lowest plasmon is taken as the first energy at which ε₁ rises through zero with an ε₂ under 2, or under 5 if that zero is sharp. The strongest peak of energy loss can lie far higher. Over 8 eV ε₁ often grazes zero, so the plasmon can be many eV wide, and another zero could have counted. Its energy hasn't been tested against measurement.", "The remaining notes are on the crystal's structure and ground state.", "Pr is calculated as trivalent, with its 4f electrons held in the core, so their moment and levels are left out. Its PAW file is pslibrary's, regenerated with an added f projector that was set by agreement with VASP."], "values": {"unscreened_plasma_energy_of_free_electrons_eV": 4.3, "lowest_plasmon_eV": 12.34, "interband_onset_eV": null, "reflectance_percent": {"450 nm": 46, "550 nm": 55, "633 nm": 52, "650 nm": 51}, "permittivity_at_633_nm": {"ε1": 5.6, "ε2": 22}, "dip_in_reflectance": {"wavelength_nm": 400, "reflectance_percent": 43}, "interband_ε2": {"0.5 eV": 36, "0.75 eV": 33, "1 eV": 24, "1.25 eV": 20, "1.5 eV": 17, "2 eV": 22, "3 eV": 13, "5 eV": 10}, "colour_CIELAB": {"L*": 78, "a*": -3, "b*": 7, "C*": 8}, "sunlight_absorbed_by_an_opaque_piece_percent": 46, "daylight_through_a_10_nm_film_percent": 23, "absorption_of_a_small_sphere_in_water_um2_per_um3": {"400 to 700 nm": 15, "700 to 1350 nm": 6.7}, "mean_interband_ε2_from_800_to_2500_nm": 26}, "structure": {"cell": {"a": 6.776}, "sites": [["Pr", "4a", 0, 0, 0], ["Cu", "8c", 0.25, 0.25, 0.25], ["In", "4b", 0.5, 0.5, 0.5]], "relaxed_in": "r²SCAN", "starting_structure": "a measured one from the Crystallography Open Database"}, "ground_state": {"method": "r²SCAN", "program": "our DFT code", "energy_above_hull_meV_per_atom": 48, "magnetic_order_without_4f_moments": "none"}, "notes_on_the_results": {"notes": ["The mean ε₁ first rises through zero at 1.33 eV, but with an ε₂ of 19 that is too damped to count as a plasmon. The lowest zero that is sharp, or has little loss, is the plasmon at 12.34 eV.", "Up to 8 eV, the mean ε₂ of the transitions between bands has local peaks of 37 at 0.6 eV and 22 at 2.0 eV. It is already over 1 at 0.3 eV, the lowest energy that is looked at, so no onset is given. A clear window, in which it stays under 1 just above the plasmon, is looked for only where the plasmon lies under 5 eV.", "The absorption of a small sphere of it in water has no strong, clear peak between 0.5 and 5 eV, but rises to 52 μm² per μm³ by 5 eV. The sphere's plasmon needs ε₁ near −3.5 and a small ε₂."]}, "run_times": {"this_property": ["Our DFT code, r²SCAN single point with independent-particle optics (4 atoms, 9×9×9 k-mesh, 29 empty bands): 1.9 min on 4 vCPUs (AMD EPYC)."]}}